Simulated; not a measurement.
{"formula": "C8H13NO2", "space_group": "P2_1", "property": "relaxed structure and formation energy", "method": {"name": "r²SCAN+rVV10", "program": "dft", "known_error": "On molecular and organic crystals with hydrogen in our tests, none with a Hubbard U, it put 14 formation energies 0.1 eV per atom below their measured enthalpies, and made volumes 5% too small, on average. Its competing phases and elements may have used any of our builds. Put on one zero, their energies agreed within 0.13 meV per atom in nine of ten, but about one magnetic run in fifty ended in another state."}, "notes": ["The hull is built from a list of measured and predicted phases of these elements, in the same method. Most of those were relaxed by a learned potential and then loosely by DFT, which in a few left the potential's cell as it was.", "The formation energy leaves out zero-point energy, which matters with so much hydrogen, and in our tests those of compounds rich in N–H bonds lay 0.06 to 0.19 eV per atom below their measured enthalpies.", "The cohesive energy is relative to free atoms, and not to free molecules.", "An organic compound can lie far above the hull and still keep, since its bonds change only over high barriers.", "The groups are judged by their atoms' distances, and leave out bonds to metals.", "A label such as C1 counts that element's sites, in the structure's order.", "The formation energy is relative to graphite, H₂ molecules, O₂ molecules and N₂ molecules.", "Our list of phases has no other structure of this formula, so none was compared.", "In a crystal of molecules, the gap in r²SCAN+rVV10 was typically 35 to 45% narrower than by G₀W₀ in our tests."], "values": {"formation_energy_eV_per_atom": -0.292, "energy_above_hull_meV_per_atom": 119, "cohesive_energy_eV_per_atom": 4.56, "band_gap_eV": 3.79, "gap_is_direct": false, "least_direct_gap_eV": 3.9, "density_g_per_cm3": 1.3, "volume_Å3_per_atom": 8.23, "magnetic_order": "none", "covalent_groups_of_non_metals_per_formula_unit": {"C8H13NO2": 1}, "dimensions_of_bonding": 0, "is_polar": true, "nearest_neighbours_Å": {"H–N": 1.03, "C–H": 1.09, "C–O": 1.21}, "neighbours": {"C1 and C6": "3 H at 1.09 Å and 1 C at 1.52 to 1.53 Å", "C2 and C4": "2 H at 1.09 to 1.10 Å (106° apart) and 2 C at 1.51 to 1.53 Å (C–C–C 104 to 113°)", "C3": "1 O at 1.24 Å, 1 N at 1.34 Å (O–C–N 125°) and 1 C at 1.51 Å", "C5": "1 H at 1.10 Å and 3 C (2 at 1.53 and 1 at 1.54 Å)", "C7": "1 H at 1.10 Å, 1 N at 1.46 Å and 2 C at 1.53 and 1.54 Å", "C8": "1 O at 1.21 Å and 2 C at 1.51 and 1.53 Å", "H1, H2, H3, H4, H5, H6, H8, H9, H10, H11, H12 and H13": "1 C at 1.09 to 1.10 Å", "H7": "1 N at 1.03 Å, facing 1 O at 1.81 Å (N–H···O 172°)", "O1 and O2": "1 C at 1.21 to 1.24 Å", "N": "1 H at 1.03 Å and 2 C at 1.34 and 1.46 Å (C–N–C 115°)"}, "lowest_mixture_of_other_formulas": [{"formula": "CH4", "space_group": "I-43m", "share_of_atoms": 0.312, "formation_energy_eV_per_atom": -0.258, "structure_is_from": "the Materials Project"}, {"formula": "NH3·H2O", "space_group": "Pbca", "share_of_atoms": 0.292, "formation_energy_eV_per_atom": -0.675}, {"formula": "C", "share_of_atoms": 0.271}, {"formula": "H2O", "space_group": "R-3", "share_of_atoms": 0.125, "formation_energy_eV_per_atom": -1.067, "structure_is_from": "the Materials Project"}], "energy_above_that_mixture_meV_per_atom": 119}, "measured": ["Measured at 193 K: a = 5.011 Å, b = 7.796 Å, c = 10.992 Å and β = 95.78° (Siegel et al., Acta Crystallographica E, 2009; COD 2221925). The relaxed volume is 7.5% smaller. In the measured cell, the relaxed fractional coordinates put every atom but H within 0.24 Å of its measured place, and every H within 0.54 Å. A measured place of H is often rough, above all where it was found with X-rays, which hardly see H and put it too near the atom that it is bonded to.", "Measured: volume 8.90 Å³/atom (193 K, diffraction)."], "structure": {"cell": {"a": 4.893, "b": 7.696, "c": 10.579, "beta": 97.34}, "sites": [["C", "2a", 0.0266, 0, 0.0043], ["C", "2a", 0.0744, 0.0476, 0.145], ["C", "2a", 0.1273, 0.2787, 0.4369], ["C", "2a", 0.2465, 0.4184, 0.3603], ["C", "2a", 0.373, 0.0194, 0.2042], ["C", "2a", 0.4311, 0.828, 0.2342], ["C", "2a", 0.4451, 0.1311, 0.3242], ["C", "2a", 0.4556, 0.3243, 0.2928], ["H", "2a", 0.0581, 0.4689, 0.8019], ["H", "2a", 0.0119, 0.1825, 0.1572], ["H", "2a", 0.1066, 0.8709, -0.0123], ["H", "2a", 0.0837, 0.4745, 0.2916], ["H", "2a", 0.1926, 0.5006, 0.0326], ["H", "2a", 0.1322, 0.091, 0.9476], ["H", "2a", 0.1761, 0.0114, 0.4507], ["H", "2a", 0.2966, 0.7816, 0.3018], ["H", "2a", 0.336, 0.526, 0.4189], ["H", "2a", 0.3503, 0.593, 0.6293], ["H", "2a", 0.3556, 0.3058, 0.7241], ["H", "2a", 0.3928, 0.7479, 0.1486], ["H", "2a", 0.4897, 0.5658, 0.8628], ["O", "2a", 0.052, 0.7994, 0.4919], ["O", "2a", 0.3934, 0.8868, 0.7768], ["N", "2a", 0.2437, 0.1255, 0.4144]], "relaxed_in": "r²SCAN+rVV10", "before_relaxation": {"source": "a measured one from the Crystallography Open Database", "space_group": "P2_1", "cell": {"a": 5.011, "b": 7.796, "c": 10.992, "beta": 95.78}, "sites": [["C", "2a", 0.0441, 0, 0.0202], ["C", "2a", 0.0924, 0.0701, 0.1489], ["C", "2a", 0.1196, 0.2963, 0.4337], ["C", "2a", 0.24, 0.435, 0.3602], ["C", "2a", 0.3757, 0.0393, 0.2098], ["C", "2a", 0.4266, 0.8508, 0.2416], ["C", "2a", 0.4354, 0.1512, 0.3239], ["C", "2a", 0.4437, 0.3424, 0.2933], ["H", "2a", 0.0373, 0.5165, 0.8005], ["H", "2a", 0.0571, 0.1951, 0.1467], ["H", "2a", 0.0679, 0.8752, 0.0219], ["H", "2a", 0.1012, 0.4891, 0.3021], ["H", "2a", 0.1391, 0.5277, 0.0138], ["H", "2a", 0.1721, 0.0517, 0.9693], ["H", "2a", 0.1866, 0.0517, 0.4519], ["H", "2a", 0.2967, 0.812, 0.2966], ["H", "2a", 0.3265, 0.5246, 0.4145], ["H", "2a", 0.3878, 0.6165, 0.6328], ["H", "2a", 0.3912, 0.3375, 0.7179], ["H", "2a", 0.4071, 0.7821, 0.1666], ["H", "2a", 0.496, 0.5732, 0.85], ["O", "2a", 0.0559, 0.8175, 0.4966], ["O", "2a", 0.4089, 0.904, 0.7743], ["N", "2a", 0.2318, 0.1457, 0.4105]]}}, "notes_on_the_results": {"notes": ["DFT reaches this structure both by itself and after a learned potential has taken the relaxation's first steps. No distortion of lower symmetry was looked for, except any that an order of spins or orbitals brings, so the crystal may be unstable against one.", "Its volume ends 8% smaller than in the measured structure from which it began. The calculation leaves out thermal and zero-point expansion.", "The strongest bonds, judged by their lengths, form separate C₈H₁₃O₂N groups, and the shortest contact between those is H–O at 1.81 Å. Between atoms other than H it is O–N at 2.84 Å.", "No moments survive from a start with parallel spins.", "The band gap is indirect, from Γ to the zone-boundary point k = (0.5, 0, 0). The least direct gap lies at the zone-boundary point k = (0.5, 0, 0). Here k is in the reciprocal axes of the conventional cell."]}, "run_times": {"relaxation_and_ground_state": ["The learned potential PET-MAD, first guess at the structure, which DFT may not use (48 atoms): 27 s on 4 vCPUs (AMD EPYC).", "r²SCAN+rVV10 single point, 2 runs (48 atoms, spin-polarised): 9 s (24 k-points) and 15 s (30 k-points) on 16 vCPUs (AMD EPYC).", "r²SCAN+rVV10 relaxation, 4 runs (48 atoms): from 11 s (30 k-points, 2 steps) to 30 s (24 k-points, 13 steps) on 16 vCPUs (AMD EPYC), summing to 79 s.", "r²SCAN+rVV10 single point with band energies, 2 runs (48 atoms, 30 k-points): 9 s (bands at 10 k-points) and 23 s (bands at 71 k-points) on 16 vCPUs (AMD EPYC).", "Together these used 38 vCPU-minutes."]}}